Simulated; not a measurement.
{"formula": "Ca3Si8P14", "space_group": "P2_1/c", "property": "surface energy and band edges", "of": {"face": "(0 1 0)", "terminations": ["Ca, with P at 0.69 Å beneath it as cut", "3 P, with 3 Si at 0.13 Å beneath it as cut"]}, "method": {"name": "r²SCAN on a slab, with HSE06 for the band edges that are marked so", "program": "dft", "known_error": "In our tests on ten faces, ionisation energies were on average 0.4 eV off in HSE06 and 0.8 in r²SCAN, and up to 1.1 and 1.7 too low (MgO), and seven faces' affinities 0.3 and 0.4 eV off on average, and up to 0.9 and 1.2; the surface energy is untested."}, "notes": ["The band edges given are the crystal's own.", "Broken Si–P bonds may be left dangling, and a face that rebonds can have a far lower energy and other band edges.", "The surface stress is rough: in our test on one face of a metal, it went from 0.8 to 1.9 N/m with the mesh and the thickness.", "The slab's two sides differ, so its energy and stress are their means, and any pair of numbers is in the order of the terminations.", "The slab is bare and stoichiometric. A learned potential (PET-OMat) chose its cut and starting positions, from which r²SCAN relaxed it, with its middle held. A reconstruction may have been missed.", "The remaining notes are on the crystal's structure and ground state.", "The gap in r²SCAN is typically 20 to 30% too narrow, by our tests."], "caution": "Some of these results are doubtful; see the notes after them.", "values": {"mean_surface_energy_J_per_m2": 1.04, "ionisation_energy_eV": [3.98, 5.22], "electron_affinity_eV": [2.85, 4.09], "ionisation_energy_hse06_eV": [4.25, 5.37], "electron_affinity_hse06_eV": [2.72, 3.84], "work_function_eV": [3.98, 5.22], "mean_tensile_surface_stress_averaged_over_directions_N_per_m": 0.8, "outer_atoms_move_out_from_slab_middle_A": [{"Ca": -0.46}, {"P": {"least": -0.07, "greatest": 0.2}}]}, "structure": {"cell": {"a": 12.176, "b": 13.566, "c": 6.248, "beta": 90.85}, "sites": [["Ca", "2a", 0, 0, 0], ["Ca", "4e", 0.3322, 0.1542, 0.8254], ["Si", "4e", 0.0834, 0.1872, 0.4632], ["Si", "4e", 0.111, 0.6859, 0.0417], ["Si", "4e", 0.3476, 0.5467, 0.8833], ["Si", "4e", 0.3499, 0.6879, 0.3829], ["P", "4e", 0.141, 0.0537, 0.6422], ["P", "4e", 0.1458, 0.1786, 0.129], ["P", "4e", 0.1628, 0.5471, 0.8732], ["P", "4e", 0.167, 0.6736, 0.3871], ["P", "4e", 0.4088, 0.1031, 0.2876], ["P", "4e", 0.4174, 0.5535, 0.2241], ["P", "4e", 0.4244, 0.6795, 0.7165]], "relaxed_in": "r²SCAN", "starting_structure": "a calculated one from the Materials Project", "slab": {"atoms": 100, "thickness_A": 27.1, "surface_cell": {"a": 6.25, "b": 12.18, "gamma": 90.9}}}, "ground_state": {"method": "r²SCAN", "program": "dft", "energy_above_hull_meV_per_atom": 0, "magnetic_order": "none"}, "notes_on_the_results": {"notes": ["Relaxing forms new Si–P bonds of 2.33 Å in place of severed ones.", "The slab has no gap, because its faces have states of their own or charge passes between them. Moments or a larger reconstruction could open a gap and lower the energy.", "HSE06 was run on a mesh that is coarse for a slab with no gap, so its band edges are less sure.", "The cut breaks 5.3 Ca–P (3.00 to 3.20 Å) and 5.3 Si–P (2.24 to 2.29 Å) bonds per nm², besides 3.9 Ca–P (3.42 to 3.43 Å) contacts, for the two new faces together.", "Another cut of this face, which the learned potential puts about as low or lower, wasn't calculated to the end or failed a check."]}, "run_times": {"this_property": ["The learned potential PET-OMat, first guess at the structure, which DFT may not use (50 atoms): 12 s on 4 vCPUs (AMD EPYC).", "The learned potential PET-OMat, screening and relaxations of candidate slabs, 4 runs: from 91 s (at most 128 atoms, 1 face) to 8.2 min (at most 128 atoms, 11 faces) on 16 vCPUs, summing to 18 min.", "r²SCAN relaxation in a fixed cell (50 atoms, 6 k-points, cell with vacuum, 6 steps): 61 s on 4 vCPUs (Intel Xeon 6975P-C).", "r²SCAN single point, 2 runs (50 atoms): 29 s (16 k-points) and 4.0 min (8 k-points, cell with vacuum) on 4 vCPUs.", "r²SCAN relaxation in a fixed cell, 8 runs (cell with vacuum): from 30 s (50 atoms, 6 k-points, 9 steps) to 6.0 min (150 atoms, 12 k-points, 7 steps) on 16 vCPUs (AMD EPYC), summing to 19 min.", "r²SCAN single point, 19 runs: from 13 s (50 atoms, 16 k-points) to 7.4 min (150 atoms, 27 k-points, cell with vacuum) on 16 vCPUs (AMD EPYC), summing to 37 min.", "r²SCAN single point with band energies, 4 runs: from 10 s (50 atoms, 8 k-points, bands at 1 k-point) to 9.0 min (150 atoms, 27 k-points, bands at 11 k-points, cell with vacuum) on 16 vCPUs (AMD EPYC), summing to 11 min.", "HSE06 single point with band energies (50 atoms, 6 k-points, bands at 4 k-points): 34 s on 32 vCPUs (AMD EPYC).", "HSE06 single point, 3 runs (cell with vacuum): from 1.9 min (50 atoms, 6 k-points) to 18 min (100 atoms, 8 k-points) on 16 vCPUs (AMD EPYC), summing to 23 min.", "Together these used 30 vCPU-hours.", "These runs were for 4 cuts of its faces together."]}}